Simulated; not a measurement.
{"material": "amorphous Si₅₀B₄₁Zr₉ oxide", "nominal_atomic_percent": {"B": 14.67, "O": 64.22, "Si": 17.89, "Zr": 3.22}, "how_its_cells_were_made": "The learned potential PET-MAD-S 1.6 cooled 6 melts of about 100 atoms (starting temperature 4200 to 4500 K) at 110 to 120 K/ps, with its pressure corrected to DFT's, to 45% of their starting temperature, and then to 300 K in a few ps. VASP, in r²SCAN+rVV10 without spin, then relaxed each glass's atoms and volume at 0 K. Springs kept the hot anions from pairing. So fast a quench leaves more disorder than a real glass has, and the composition may really crystallise or unmix.", "caution": "Some of these results are doubtful; see the notes after them.", "cell": "Number 4 of 6. One cell's values scatter about the glass's.", "atoms_in_the_cell": {"B": 14, "O": 63, "Si": 18, "Zr": 3}, "structure": {"method": "A learned potential's quench, last relaxed in r²SCAN+rVV10 by our DFT code.", "cubic_cell_side_angstrom": 11.113, "positions_angstrom": {"B": [[1.2, 7.45, 4.88], [1.32, 5.9, 6.94], [1.43, 2.01, 1.9], [2.45, 9.67, 7.19], [4.32, 5.05, 10.06], [3.69, 1.5, 6.75], [4.42, 8.94, 3.2], [0.37, 9.21, 5.98], [5.55, 0.3, 10.87], [9.15, 6.15, 1.29], [6.7, 3.64, 2.72], [7.94, 5.09, 10.49], [9.63, 0.37, 3.14], [0.95, 7.15, 9.07]], "O": [[4.51, 1.18, 7.78], [3.23, 5.49, 2.11], [1.32, 2.31, 3.24], [4.95, 0.72, 0.89], [4.98, 5.56, 8.94], [8.75, 1.11, 6.3], [10.06, 1.38, 3.94], [9.58, 7.25, 0.58], [1.99, 7.8, 1.51], [8.82, 10.2, 11.01], [10.92, 7.91, 8.86], [7.37, 8.99, 6.15], [3.99, 7.66, 3.24], [0.74, 8.74, 4.74], [5.98, 1.17, 9.93], [9.44, 6.46, 7.25], [6.96, 5.72, 7.18], [10.63, 3.81, 10.23], [8.51, 8.68, 8.47], [0.1, 0.14, 10.69], [10.43, 3.98, 4.01], [1.16, 7.07, 6.21], [7.51, 6.23, 9.76], [3.99, 3.09, 1.55], [2.33, 9.91, 10.98], [0.57, 2.41, 5.71], [3.09, 2.71, 6.66], [8.7, 10.6, 3.63], [5.02, 5.12, 0.14], [5.73, 10.07, 10.7], [3.46, 0.56, 5.77], [7.95, 3.81, 3.2], [6.35, 2.35, 2.42], [1.79, 7.46, 10.06], [4.16, 9.74, 4.26], [6.88, 2.17, 7.68], [1.13, 2.93, 0.97], [8.01, 3.89, 9.89], [10.13, 0.21, 1.9], [1.21, 6.04, 8.3], [9.12, 1.76, 0.07], [4.17, 1.15, 3.32], [4.12, 8.02, 0.06], [8.34, 5.23, 0.66], [8.78, 3.82, 6.82], [1.55, 4.75, 6.31], [5.11, 9.42, 2.12], [1.24, 9.96, 6.75], [9.48, 5.97, 2.58], [6.11, 7.92, 8.39], [6.64, 10.62, 7.98], [3.49, 9.32, 7.71], [1.65, 6.67, 3.88], [5.81, 4.68, 2.56], [1.83, 0.73, 1.56], [2.32, 1.39, 10.14], [6.01, 0.38, 5.02], [10.22, 8.98, 6.48], [8.55, 5.64, 4.98], [1.01, 2.94, 8.22], [9.34, 2.04, 8.66], [6.74, 7.99, 0.62], [3.1, 4.52, 9.99]], "Si": [[6.34, 6.3, 8.55], [8.47, 2.31, 7.34], [2.52, 8.34, 0.08], [4.49, 4.63, 1.59], [1.68, 0.28, 11.1], [8.42, 5.37, 6.56], [9.11, 4.83, 3.68], [7.01, 9.08, 7.7], [4.46, 0.19, 4.57], [5.99, 1.0, 8.33], [9.8, 7.97, 7.68], [0.05, 2.54, 4.19], [9.8, 0.31, 0.34], [5.38, 8.85, 0.63], [9.35, 2.9, 10.04], [1.53, 3.17, 6.75], [2.69, 6.9, 2.66], [4.85, 1.82, 2.04]], "Zr": [[8.34, 8.35, 10.7], [7.79, 10.81, 5.34], [1.53, 3.26, 10.12]]}}, "density": {"method": "The volume that VASP's r²SCAN+rVV10 gave after the learned potential's quench.", "known_error": "It was 4% from the measured density (root mean square) in 45 oxide glasses and dense films.", "g_per_cm3": 2.35}, "thermal_conductivity": {"method": "Calculated by the harmonic theory of Allen and Feldman, in r²SCAN+rVV10 without spin, by our plane-wave PAW DFT code. That relaxed the cell's atoms again at its volume, to 0.003 eV/Å, and found its force constants by perturbation theory, at 500 eV and Γ. They were interpolated to 4×4×4 wavevectors, with the long-ranged forces of the Born charges. A mode's diffusivity sums its couplings to the others by the heat flux, and we gave that sum's delta function a Gaussian's standard deviation of 1.7 meV, which is four spacings of the lower half of the modes. The modes have Bose–Einstein statistics, and the structure is frozen at every temperature. Anharmonicity, the long free paths of sound waves, any electrons' heat and a film's interfaces are left out.", "known_error": "It usually reads low, and it failed its check on films. For about 55 bulk oxide glasses at room temperature, it gave a median 0.8 of the measured value, and 0.65 to 1.1 for eight in ten. About a quarter of those were measured as diffusivities, which we multiplied by our own heat capacities. For 19 oxide and nitride films the median was 0.8 too, but that range was 0.5 to 1.6, and it predicted the changes between one laboratory's films no better than assuming none. In–Zn and In–Ga–Zn oxides read 0.45 to 0.75, and no oxide of Hf or Zr could be checked. Other temperatures are nearly unchecked, and the cold values can be much lower still, as Si₃N₄'s was at 100 K.", "cautions": ["Some of these results are doubtful; see the notes after them."], "at_300_k_w_per_m_k": 0.685, "along_x_y_and_z_at_300_k_w_per_m_k": [0.562, 0.733, 0.759], "by_temperature_w_per_m_k": {"100 K": 0.377, "150 K": 0.494, "200 K": 0.576, "250 K": 0.637, "300 K": 0.685, "400 K": 0.754, "500 K": 0.802, "600 K": 0.835}, "notes_on_the_results": {"cautions": ["In this cell, some interpolated modes away from Γ are imaginary, and are left out."]}}, "dielectric_response": {"method": "Perturbation theory in r²SCAN+rVV10 by our DFT code, on a shifted 2×2×2 mesh, with the ions' part from the harmonic modes at Γ. One soft mode can dominate that part in a cell.", "known_error": "These weren't themselves checked against measurements. In 356 oxide cells both constants were a median 2% above those of a method in VASP, whose static constant erred by about 25% against measured oxides. That one was 1.6 to 1.8 times too high for five of nine films with much La or Zr, and only 0.4 to 0.6 of the four highest measured constants, those of Nb₂O₅, SrTa₂O₆, LaLuO₃ and a bismuth borate.", "electronic_dielectric_constant": 2.31, "static_dielectric_constant": 4.44, "mean_born_charges_e": {"B": 2.22, "O": -1.64, "Si": 3.34, "Zr": 4.14}}, "notes_on_the_results": {"caution": ["In this cell, as last relaxed in r²SCAN+rVV10 by our DFT code, boron has only two neighbours within 2 Å at 1 of 14 sites. The learned potential's fast quench often leaves such atoms, which a real glass needn't have. In r²SCAN+rVV10, cells with them typically have a harmonic mode at 1,800 to 2,100 cm⁻¹, which cells without them lack."]}, "run_times": ["r²SCAN+rVV10 relaxation, perturbation theory with a field and Allen–Feldman sums in our DFT code (98 atoms): 426 s on 16 vCPUs (AMD EPYC)."]}